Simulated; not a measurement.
{"formula": "V4MoCr3", "space_group": "Pmmm", "property": "magnetic ground state among collinear orders", "method": {"name": "r²SCAN", "program": "dft", "known_error": "On metals of V to Ni other than oxides and halides in our tests, it told rightly whether a magnet has a net moment or is an antiferromagnet in 82 of 96, made strong magnets' net moments 14% too large on average, and gave moments to 13 of 22 that have no magnetic order. Its competing phases and elements may have used any of our builds. Put on one zero, their energies agreed within 0.13 meV per atom in nine of ten, but about one magnetic run in fifty ended in another state."}, "notes": ["The moments are spins alone, and a site's is that within a sphere whose radius is about 0.4 of its atom's shortest bond.", "A label such as V1 counts that element's sites, in the structure's order.", "Moments that are too large can reverse the polarisation's sign, as they do in iron.", "r²SCAN puts the magnetic metals Cr, Fe and Co too low in energy beside many of their compounds, so one that has been made can seem unstable, most of all where that element is among its competing phases.", "In our tests r²SCAN made most magnetic metals' net moments too large, a few by over half. A weak moment can be several times too large, and even a large one may not be real."], "caution": "Some of these results are doubtful; see the notes after them.", "values": {"magnetic_order": "ferrimagnetic", "kind_of_order_is_decided_in_this_method": true, "net_moment_μB_per_formula_unit": 1.82, "magnetisation_T": 0.2, "site_moments_μB": {"V1": -0.46, "V2": -0.98, "V3": -0.85, "Mo": 0.22, "Cr1": 1.58, "Cr2": 1.63}, "spin_polarisation_at_fermi_level_percent": -28, "list_of_orders": [{"order": "the ground state's order (spins opposed in all of the Cr1–V3 pairs at 2.53 Å, all of the Cr1–V2 pairs at 2.57 Å and none of the Cr1–Cr1 pairs at 2.97 Å)", "energy_meV_per_magnetic_atom": 0}, {"order": "spins opposed in all of the Cr1–V3 pairs at 2.53 Å, half of the Cr1–V2 pairs at 2.57 Å and none of the Cr1–Cr1 pairs at 2.97 Å (0.2 to 0.6 μB on V and 0.7 to 1.3 μB on Cr)", "energy_meV_per_magnetic_atom": 26}, {"order": "spins opposed in all of the Cr1–Cr1 pairs at 2.97 Å (no moment on V and 0.7 μB on Cr)", "energy_meV_per_magnetic_atom": 34}]}, "structure": {"cell": {"a": 2.97, "b": 4.187, "c": 8.454}, "sites": [["V", "1a", 0, 0, 0], ["V", "1c", 0, 0, 0.5], ["V", "2r", 0, 0.5, 0.2582], ["Mo", "1f", 0.5, 0.5, 0], ["Cr", "1h", 0.5, 0.5, 0.5], ["Cr", "2s", 0.5, 0, 0.2578]], "relaxed_in": "r²SCAN", "starting_structure": "a calculated one from the Alexandria database"}, "ground_state": {"method": "r²SCAN", "program": "dft", "energy_above_hull_meV_per_atom": 56}, "notes_on_the_results": {"notes": ["By their coarse meshes of k-points, the list's energies can be several meV off.", "The polarisation is averaged over about 0.1 eV, and is negative since it favours the minority spin.", "Spins are opposed in all of the Cr1–V3 pairs at 2.53 Å and in all of the Cr2–V2 pairs at 2.53 Å.", "This is the lowest state found from 63 collinear starts. The list's distances and energies, per magnetic atom, are from rougher runs with fewer k-points, on the structure relaxed from parallel spins. Some spins of a parallel start turned over by themselves, so there is no relaxed parallel state to compare with. The list leaves out the state without moments, which lies at +37. The atoms that count as magnetic here are 3/4 of the V and all of the Cr."]}}